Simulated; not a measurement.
{"material": "amorphous CaHfO₃ on 4H-SiC", "family": "amorphous insulators on GaN and silicon carbide", "design": {"channel": "4H-SiC", "host": "Ca", "guest": "Hf", "share": 0.5, "nitrogen": 0}, "what": "one cell of amorphous CaHfO₃", "formula": "Ca21Hf21O63", "method": "Quenched from the melt with the learned potential PET-MAD, which also gave the vibrations, and relaxed with its cell in r²SCAN (our DFT code). The gap with vibrations is from one snapshot, so its difference from the gap at rest is noisy. A gap is at Γ. It passes over one filled level for every 20 anions, and up to as many empty ones that are spread over fewer than ten atoms. The optical permittivity is from r²SCAN in VASP.", "check_against_measurements": {"summary": "Barriers for holes were compared with 18 photoemission values from three groups, mostly of simple oxides on GaN. A change of insulator within one group's values was 0.63 eV off, against 1.03 eV for predicting no change, but among the metal oxides alone it was hardly better than predicting no change. Barriers for electrons failed the same check (1.6 eV off, no better than no change), and oxynitrides, the interface's own dipole and the other properties are unchecked.", "properties": {"barrier for holes": {"bar": "missed, with an error in a change of 0.63 eV, where 0.5 was allowed and predicting no change gives 1.03", "least_change_taken_as_resolved": "0.65 eV"}}, "failed": {"barrier for electrons": "an error in a change of 1.63 eV, against a bar of 0.50 and 1.60 for predicting no change"}}, "known_limit": "Against 12 measured cases on GaN and SiC, ten of this method's conduction edges were within about 0.8 eV, as often high as low. MgO's was about 3 eV too low, and that of an oxide of Al and Ti 1.5 eV too high. So a change in the barrier for electrons between insulators was no better than predicting none.", "caveats": ["By our own rule, a cell is partly crystallised if its cations' strongest Bragg peak is over half a perfect crystal's. Glassy ones have 0.15 to 0.4 of it, and some lie between.", "The hybrid's gaps of these glasses can miss those of real films by about 2 eV either way. Silica's is 9.9 eV against a measured 8.9 (Afanas'ev and Stesmans, 2000), and MgO's barriers on GaN are 2.3 eV for holes and 0.1 for electrons, against a measured 1.2 and 2.8 (Supardan and colleagues, 2019)."], "quench_ps": 13.8, "partly_crystallised": false, "density_g_cm3": 6.316, "optical_permittivity_zz": 3.695, "gap_ev": {"r2scan": 4.318, "hse06": 5.309, "dielectric_dependent_pbe0": 6.234, "dielectric_dependent_pbe0_with_vibrations": 6.012}, "cations": {"Ca": {"anions_around": 6.143, "median_bond_angstrom": 2.348}, "Hf": {"anions_around": 5.81, "median_bond_angstrom": 2.09}}, "largest_force_left_ev_angstrom": 0.031, "structure_from_learned_potential": {"lattice_angstrom": [[11.415, 0.0, 0.0], [0.0, 11.415, 0.0], [0.0, 0.0, 11.415]], "sites_fractional": [["O", 0.0682, 0.8767, 0.2074], ["Hf", 0.3432, 0.4765, 0.4912], ["O", 0.9867, 0.0748, 0.0704], ["O", 0.3775, 0.7575, 0.5072], ["O", 0.7635, 0.0522, 0.9301], ["O", 0.6411, 0.8073, 0.5104], ["Ca", 0.0712, 0.2228, 0.6854], ["Ca", 0.5548, 0.2921, 0.3625], ["Hf", 0.3944, 0.5691, 0.1672], ["Ca", 0.4974, 0.8656, 0.6351], ["Ca", 0.4887, 0.1564, 0.5998], ["Ca", 0.9542, 0.1025, 0.8846], ["Ca", 0.5332, 0.7014, 0.3817], ["O", 0.719, 0.6052, 0.3932], ["O", 0.215, 0.6799, 0.7786], ["O", 0.8511, 0.5303, 0.8576], ["Ca", 0.6472, 0.9087, 0.8657], ["O", 0.9027, 0.8227, 0.4986], ["O", 0.6736, 0.2749, 0.9895], ["Hf", 0.0868, 0.4602, 0.1876], ["O", 0.3299, 0.6836, 0.0401], ["O", 0.8644, 0.0736, 0.6526], ["Hf", 0.2378, 0.0152, 0.6233], ["Ca", 0.4362, 0.8606, 0.1279], ["O", 0.4201, 0.5336, 0.3441], ["O", 0.4611, 0.3532, 0.5317], ["O", 0.7908, 0.7871, 0.7119], ["O", 0.76, 0.5167, 0.1508], ["O", 0.3, 0.7532, 0.2527], ["Hf", 0.143, 0.0375, 0.1369], ["Hf", 0.5225, 0.3726, 0.9468], ["Ca", 0.5763, 0.4431, 0.6612], ["O", 0.093, 0.1295, 0.2884], ["Hf", 0.8608, 0.4205, 0.7097], ["O", 0.4074, 0.2449, 0.9957], ["O", 0.354, 0.4461, 0.9007], ["O", 0.3822, 0.0049, 0.5133], ["O", 0.2606, 0.4474, 0.1464], ["Ca", 0.8815, 0.9024, 0.0627], ["O", 0.5175, 0.2885, 0.7828], ["Hf", 0.9222, 0.9027, 0.6854], ["O", 0.3152, 0.1487, 0.6987], ["Hf", 0.7717, 0.7096, 0.5364], ["Hf", 0.3358, 0.8901, 0.3777], ["O", 0.1309, 0.1201, 0.5222], ["Hf", 0.6549, 0.1102, 0.0691], ["O", 0.1718, 0.2997, 0.8346], ["Ca", 0.9713, 0.7352, 0.3194], ["O", 0.9486, 0.5474, 0.3982], ["O", 0.5612, 0.7431, 0.7868], ["Ca", 0.327, 0.3475, 0.7256], ["O", 0.8129, 0.7756, 0.2103], ["O", 0.767, 0.0308, 0.1711], ["Hf", 0.709, 0.6467, 0.8171], ["O", 0.5281, 0.9995, 0.0142], ["O", 0.8641, 0.0906, 0.398], ["O", 0.5964, 0.5158, 0.8556], ["O", 0.0719, 0.4253, 0.0154], ["O", 0.7298, 0.3162, 0.6464], ["O", 0.9557, 0.8985, 0.8591], ["Ca", 0.8532, 0.3939, 0.0043], ["O", 0.3876, 0.5453, 0.6418], ["O", 0.0809, 0.729, 0.9656], ["O", 0.1829, 0.8782, 0.491], ["O", 0.2943, 0.8781, 0.7245], ["O", 0.8992, 0.2911, 0.8206], ["Ca", 0.4116, 0.0927, 0.8654], ["Hf", 0.1764, 0.7583, 0.1132], ["Ca", 0.0672, 0.5629, 0.8594], ["Hf", 0.1898, 0.2321, 0.3971], ["O", 0.2093, 0.9163, 0.0068], ["O", 0.6411, 0.1428, 0.4818], ["Ca", 0.6981, 0.1828, 0.7923], ["Hf", 0.2374, 0.3369, 0.9874], ["O", 0.2074, 0.3565, 0.5492], ["Ca", 0.3879, 0.164, 0.1766], ["O", 0.5768, 0.1622, 0.2185], ["Ca", 0.0259, 0.9855, 0.4138], ["O", 0.7422, 0.5659, 0.6512], ["O", 0.3486, 0.2476, 0.3483], ["O", 0.9454, 0.3249, 0.557], ["Ca", 0.6688, 0.9988, 0.3451], ["Hf", 0.7046, 0.6766, 0.1292], ["O", 0.7548, 0.3272, 0.3823], ["Ca", 0.9029, 0.1739, 0.228], ["O", 0.0773, 0.63, 0.1914], ["O", 0.0659, 0.8012, 0.6749], ["O", 0.4999, 0.8902, 0.3173], ["O", 0.1007, 0.023, 0.749], ["O", 0.1192, 0.3851, 0.348], ["O", 0.208, 0.1896, 0.0816], ["Hf", 0.2276, 0.7317, 0.6049], ["O", 0.1859, 0.5905, 0.5033], ["O", 0.5573, 0.0308, 0.7438], ["O", 0.9274, 0.376, 0.2023], ["Hf", 0.813, 0.4707, 0.3146], ["Hf", 0.0592, 0.464, 0.5098], ["Ca", 0.3989, 0.6314, 0.8434], ["O", 0.0121, 0.5079, 0.6728], ["O", 0.7306, 0.7428, 0.9706], ["O", 0.5076, 0.4636, 0.0992], ["Hf", 0.1366, 0.8462, 0.8413], ["O", 0.5397, 0.6928, 0.1766], ["O", 0.2952, 0.9959, 0.2354], ["Hf", 0.8016, 0.1976, 0.5179]]}, "structure_after_r2scan": {"lattice_angstrom": [[11.626, 0.193, 0.031], [0.193, 11.15, -0.055], [0.031, -0.055, 11.358]], "sites_fractional": [["O", 0.0698, 0.8824, 0.213], ["Hf", 0.3364, 0.4611, 0.4742], ["O", 0.9842, 0.076, 0.0715], ["O", 0.3895, 0.7596, 0.5044], ["O", 0.7624, 0.0411, 0.9347], ["O", 0.6529, 0.8017, 0.5012], ["Ca", 0.0881, 0.2325, 0.6986], ["Ca", 0.568, 0.2897, 0.3643], ["Hf", 0.3966, 0.5662, 0.1627], ["Ca", 0.5057, 0.8642, 0.6303], ["Ca", 0.4889, 0.1572, 0.6032], ["Ca", 0.9489, 0.0936, 0.8804], ["Ca", 0.5326, 0.6953, 0.3801], ["O", 0.7005, 0.5805, 0.3977], ["O", 0.2082, 0.6813, 0.7741], ["O", 0.8471, 0.5238, 0.8594], ["Ca", 0.6437, 0.9048, 0.8676], ["O", 0.9042, 0.8094, 0.5007], ["O", 0.6703, 0.2685, 0.9848], ["Hf", 0.0897, 0.4567, 0.1865], ["O", 0.3304, 0.6839, 0.0384], ["O", 0.8616, 0.0612, 0.6579], ["Hf", 0.2405, 0.0124, 0.6316], ["Ca", 0.432, 0.8648, 0.1267], ["O", 0.4146, 0.5338, 0.3386], ["O", 0.4654, 0.3546, 0.5301], ["O", 0.7915, 0.7723, 0.7075], ["O", 0.7586, 0.5121, 0.1506], ["O", 0.3028, 0.763, 0.2506], ["Hf", 0.1417, 0.0472, 0.1366], ["Hf", 0.5215, 0.371, 0.9425], ["Ca", 0.5769, 0.4448, 0.6576], ["O", 0.0877, 0.137, 0.292], ["Hf", 0.8612, 0.4132, 0.7077], ["O", 0.3989, 0.2443, 0.9826], ["O", 0.3606, 0.4578, 0.9031], ["O", 0.3824, 0.0126, 0.5175], ["O", 0.2621, 0.4426, 0.1445], ["Ca", 0.8772, 0.9045, 0.0618], ["O", 0.5196, 0.2927, 0.7755], ["Hf", 0.9163, 0.8867, 0.676], ["O", 0.3122, 0.1572, 0.7002], ["Hf", 0.7771, 0.6895, 0.5291], ["Hf", 0.3433, 0.8998, 0.377], ["O", 0.1293, 0.1165, 0.5311], ["Hf", 0.6474, 0.1079, 0.0725], ["O", 0.1701, 0.3535, 0.8225], ["Ca", 0.9697, 0.7381, 0.3179], ["O", 0.9265, 0.5585, 0.413], ["O", 0.562, 0.7415, 0.7832], ["Ca", 0.332, 0.3614, 0.7216], ["O", 0.8031, 0.7742, 0.2205], ["O", 0.7607, 0.033, 0.1778], ["Hf", 0.7088, 0.6409, 0.8169], ["O", 0.5287, 0.9943, 0.0118], ["O", 0.8704, 0.0713, 0.4037], ["O", 0.5962, 0.514, 0.8577], ["O", 0.0703, 0.4312, 0.0157], ["O", 0.7321, 0.3091, 0.6486], ["O", 0.9598, 0.8918, 0.849], ["Ca", 0.8602, 0.388, 0.0037], ["O", 0.3673, 0.5518, 0.6266], ["O", 0.0844, 0.732, 0.969], ["O", 0.1988, 0.8781, 0.4878], ["O", 0.3092, 0.8737, 0.7285], ["O", 0.9093, 0.2851, 0.8202], ["Ca", 0.3993, 0.0773, 0.8665], ["Hf", 0.1772, 0.7604, 0.1156], ["Ca", 0.068, 0.5592, 0.8542], ["Hf", 0.182, 0.233, 0.4065], ["O", 0.2146, 0.9184, 0.0145], ["O", 0.648, 0.135, 0.4847], ["Ca", 0.693, 0.1746, 0.7929], ["Hf", 0.2392, 0.349, 0.9794], ["O", 0.1984, 0.358, 0.5536], ["Ca", 0.3755, 0.1974, 0.179], ["O", 0.56, 0.1747, 0.2101], ["Ca", 0.0409, 0.9797, 0.4146], ["O", 0.7394, 0.5555, 0.6499], ["O", 0.3341, 0.2809, 0.3594], ["O", 0.9478, 0.3236, 0.5605], ["Ca", 0.6836, 0.9706, 0.3559], ["Hf", 0.7022, 0.6757, 0.1296], ["O", 0.768, 0.3093, 0.3737], ["Ca", 0.8961, 0.1709, 0.2365], ["O", 0.0818, 0.6294, 0.1983], ["O", 0.0825, 0.8299, 0.6633], ["O", 0.5047, 0.8908, 0.3149], ["O", 0.1283, 0.0367, 0.782], ["O", 0.1073, 0.3875, 0.3529], ["O", 0.2005, 0.1985, 0.0715], ["Hf", 0.242, 0.7254, 0.598], ["O", 0.1791, 0.5948, 0.4915], ["O", 0.5548, 0.0291, 0.7449], ["O", 0.9327, 0.3759, 0.2019], ["Hf", 0.8132, 0.4637, 0.3139], ["Hf", 0.0536, 0.4744, 0.5135], ["Ca", 0.3943, 0.6451, 0.842], ["O", 0.996, 0.5247, 0.6699], ["O", 0.7315, 0.7407, 0.9715], ["O", 0.5064, 0.4461, 0.1066], ["Hf", 0.1381, 0.8502, 0.8409], ["O", 0.5379, 0.6871, 0.1704], ["O", 0.2942, 0.0185, 0.2438], ["Hf", 0.8059, 0.186, 0.5209]]}, "run_times": ["r²SCAN and HSE06 on the channel's crystal in our DFT code (8 atoms): 8 s on 16 vCPUs (Intel Xeon).", "melt, quench and vibrations of the glass with PET-MAD, 6 runs (105 atoms): 2,150 to 2,675 s each on 4 vCPUs (AMD EPYC).", "r²SCAN relaxation of the glass in our DFT code, 6 runs (105 atoms): 153 to 1,442 s each on 16 vCPUs (AMD EPYC, Intel Xeon).", "levels of the glass in our DFT code, once with HSE06 and twice with dielectric-dependent PBE0, 6 runs (105 atoms): 426 to 1,017 s each on 16 vCPUs (AMD EPYC, Intel Xeon).", "melt and quench of the insulator on the channel with PET-MAD, 10 runs (275 atoms): 620 to 1,022 s each on 16 vCPUs (AMD EPYC, Intel Xeon).", "r²SCAN relaxation of the stack in our DFT code, 10 runs (371 atoms): 249 to 514 s each on 16 vCPUs (AMD EPYC, Intel Xeon)."]}